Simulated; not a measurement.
{"formula": "Y4Ir3Au", "space_group": "P4/mmm", "property": "electric field gradients and quadrupole couplings", "method": {"name": "r²SCAN", "program": "dft", "known_error": "In our tests on 74 crystals, none a known magnet or with a U, 83 quadrupole couplings lay typically 10% from the measured ones, but small ones can be far off, and in four salts with nearly degenerate d orbitals Fe's Mössbauer splittings were mostly 1.6 to 3 times too large."}, "notes": ["Spin–orbit coupling is left out, which can move the gradients at and beside Ir and Au. In our tests it moved some heavy elements' by next to nothing, and Bi's in Bi₂Se₃ by over half.", "The remaining notes are on the crystal's structure and ground state.", "The magnetic orders were compared without spin–orbit coupling, which is strong on Ir, and can change which is lowest."], "caution": "Some of these results are doubtful; see the notes after them.", "values": {"sites": null}, "structure": {"cell": {"a": 4.889, "c": 6.916}, "sites": [["Y", "4i", 0, 0.5, 0.2444], ["Ir", "1a", 0, 0, 0], ["Ir", "1b", 0, 0, 0.5], ["Ir", "1c", 0.5, 0.5, 0], ["Au", "1d", 0.5, 0.5, 0.5]], "relaxed_in": "r²SCAN", "starting_structure": "a calculated one from the Alexandria database"}, "ground_state": {"method": "r²SCAN", "program": "dft", "energy_above_hull_meV_per_atom": 23, "magnetic_order": "ferromagnetic", "kind_of_order_is_decided_in_this_method": false}, "notes_on_the_results": {"notes": ["The run for the nuclei lost most of the crystal's weak moments, so its values aren't those of the magnetic state.", "The gradients are for atoms at rest. Vzz is the tensor's principal value of largest size, in 10²¹ V/m², and η its asymmetry. C_Q is the size of eQVzz/h, for ¹⁹⁷Au, which has spin 3/2 and Q = +547 mb (Stone, IAEA, INDC(NDS)-0833, 2021). A site's number counts its element's sites in the structure's order. None is given as a value, since a gradient at Au didn't settle.", "The gradient at Au didn't settle, since its Vzz of about +0.53 changes by 1.10 on a coarser mesh of k-points.", "Vzz at other sites: Y −1.81 (with η = 0.86, so of unsure sign), Ir1 −0.51, Ir2 −4.05, Ir3 +3.83. Vzz at Ir1 and Ir2 is unsure, since it changes much with the k-points.", "At another element's site that isn't called unsure, a coarser mesh of k-points may change the gradient by up to a quarter, or by 0.04 × 10²¹ V/m² where it is small.", "The remaining notes are on the crystal's structure and ground state.", "The crystal lies 23 meV per atom above another structure of this formula, one built by analogy with a form of Y₄Ag₃Au, in space group P4/mmm too but with its atoms arranged differently.", "The magnetic order is undecided, since the lowest states are too close to rank with confidence. DFT often gives a metal weak moments that the real one lacks, so this one's may not be real."]}, "run_times": {"this_property": ["r²SCAN single point with electric field gradients, 2 runs (8 atoms, spin-polarised, 800 eV cutoff): 2.3 min (2,304 k-points) and 3.2 min (1,134 k-points) on 16 vCPUs."]}}